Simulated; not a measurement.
{"title": "Further dissociation, on bare Co(0001): first SiH₄ dissociates at its bond to H; then the fragment gives H to the face; and in this step the fragment gives H to the face", "sort": "further dissociation", "process": "Steps of this sort occur in chemical vapour and atomic layer deposition. These molecules and this surface are one of many combinations that were calculated for comparison, and need not be a working process.", "equation": "SiH₂* → SiH* + H*", "notation": "A star marks what is bound to the surface.", "surface": "bare Co(0001), carrying the product of SiH₄ → SiH₃* + H*, and then of SiH₃* → SiH₂* + H*. Its Si atom is bonded to three Co of the face's own", "molecules": ["SiH₄, silane"], "series": [{"series": "on several surfaces: first SiH₄ dissociates at its bond to H; then the fragment gives H to the face; and in this step the fragment gives H to the face", "what_changes": "the surface", "here": "bare Co(0001)"}, {"series": "on bare Co(0001): SiH₄ loses one H after another, the first as it arrives from the gas", "what_changes": "the number of ligands already lost", "here": 2}], "method": {"slab": "The slab was cut from the bulk crystal, with 4 atomic layers. The lowest 2 are held at the bulk's places. The cell has r²SCAN+rVV10's own lattice constants. For this record DFT relaxed all but the 32 held atoms of the slab's 69 (Co₆₄SiH₄), in a periodic cell of 9.85 by 9.85 Å at 120° (0.84 nm²) that is 22.5 Å high.", "dft": "Plane-wave PAW DFT in our DFT code, with a cutoff of 510 eV (around which the plane waves fade out), a 3×3 mesh of k-points shifted from Γ by 0.5 and 0.5 of a step, Gaussian smearing of 0.2 eV and a dipole correction. Structures were converged on r²SCAN+rVV10's own forces, to 0.03 eV/Å unless a doubt says otherwise, by our optimiser, in which a learned potential only chooses the next point. Each energy is then a single point with a search for lower electronic states, magnetic ones included. That search keeps the metal's magnetic order.", "search": "Paths were searched with the potential PET-OMat (PET-OMat-S 1.0, learned from PBE with spin), with D3(BJ) added. From 6 choices of reacting atoms it relaxed 189 poses with the bonds half made, tried to climb from 15 of them to saddles, and drove the bonds from 20 other starts, and found 15 paths, repeats included. The choices were of these sorts: towards a CoH bonded to nine Co and one Si; towards a Co atom bonded to nine Co. A second learned potential made 132 further searches for saddles. 5 of the lowest paths were then tried in DFT. The record gives one that runs downhill from the gas if there is one, and otherwise the lowest, preferring those without side reactions. Each saddle has a negative curvature in DFT, and was followed down on both sides. A lower path, or another reaction altogether, may exist.", "zero_point_terms": "They are harmonic, from the vibrations of 8 atoms at and around the reacting bonds, with all the others held. Each is for r²SCAN+rVV10's own states, and needn't suit a method whose value is between others.", "warnings": "The optimiser's points go through the program's interface for dynamics, which can warn of a trajectory's energy whenever the search jumps to an unrelated structure. A real change of electronic state at a given structure shows against its single point, and is then listed as a doubt."}, "known_errors": ["This sort of step hasn't been checked against measurements. Where 17 of our saddles' energies from the gas were set against experiments, mostly for small molecules on silicon and metals, r²SCAN+rVV10 was off by 0.38 eV on average (70% of their mean size), and too low in 16. On the same structures the error was 0.30 eV (55%) in rev-vdW-DF2, 0.28 eV (51%) in RPBE.", "In 97 random steps of this kind, searched with one potential, a second search with twice the tries found a path more than 0.1 eV lower, or one with no barrier, in 16, where barriers averaged 0.9 eV. Three slower ones hadn't ended, and neither search can find a mechanism that wasn't among its routes.", "On our structures, mostly of non-metals, VASP's single points repeated 133 of r²SCAN+rVV10's barriers to 0.008 eV on average (1% of their mean size), and 159 reaction energies to 0.012 eV (1%). A finer k-mesh moved such values by under 0.01 eV on average (under 1%), and by 0.17 eV at most.", "Energies are electronic ones, extrapolated to no smearing, with no zero-point, thermal or entropy terms and no spin–orbit coupling. They hold for this slab and coverage, and the slab's size wasn't varied for this case."], "reacting_bonds": {"site_and_mechanism": "towards a CoH bonded to nine Co and one Si", "bonds_to_break": ["Si65–H66"]}, "outcome": "One saddle was found on the path.", "values": [{"quantity": "barrier", "definition": "The energy of the saddle less that of the surface before the step.", "eV": {"r²SCAN+rVV10": 0.03, "rev-vdW-DF2": 0.0, "RPBE": 0.02}, "agreement": "The slab's 2 methods with dispersion span 0.03 eV.", "zero_point_term_to_add_eV": {"r²SCAN+rVV10": -0.05}}, {"quantity": "reverse barrier", "definition": "The energy of the saddle less that of the path's end.", "eV": {"r²SCAN+rVV10": 0.23, "rev-vdW-DF2": 0.2, "RPBE": 0.19}, "agreement": "The slab's 2 methods with dispersion span 0.03 eV, or 13% of r²SCAN+rVV10's value.", "zero_point_term_to_add_eV": {"r²SCAN+rVV10": -0.05}}, {"quantity": "reaction energy", "definition": "The energy of the path's end less that of the surface before the step. It's negative where the step releases energy. The product is the minimum in which this path ends, and may not be the lowest.", "eV": {"r²SCAN+rVV10": -0.2, "rev-vdW-DF2": -0.2, "RPBE": -0.17}, "zero_point_term_to_add_eV": {"r²SCAN+rVV10": 0.0}}], "rate_constants": {"about": "log₁₀ of rates in s⁻¹ over one saddle at one site, by harmonic transition-state theory. Each takes its method's energies, and r²SCAN+rVV10's quantum vibrations of the atoms that the zero-point terms cover, with those under 50 cm⁻¹ raised to that. The spread is that of the methods with dispersion. It isn't the whole error, since tunnelling, other paths, anharmonic motion and the other atoms' entropy are left out. None is given where a barrier is too low for the theory, or from a molecule that the method binds by under 3kT. They haven't been checked against measurements, and aren't rates of growth or etching.", "tables": [{"of": "Backwards from the path's end over the saddle.", "rates": [{"celsius": 100, "log10_per_second": {"r²SCAN+rVV10": 10.5, "rev-vdW-DF2": 10.9, "RPBE": 11.2}, "spread_in_decades": 0.4}, {"celsius": 200, "log10_per_second": {"r²SCAN+rVV10": 11.1, "rev-vdW-DF2": 11.5, "RPBE": 11.6}, "spread_in_decades": 0.4}, {"celsius": 300, "log10_per_second": {"r²SCAN+rVV10": 11.6, "rev-vdW-DF2": 11.8, "RPBE": 12.0}, "spread_in_decades": 0.2}, {"celsius": 400, "log10_per_second": {"r²SCAN+rVV10": 11.9, "rev-vdW-DF2": 12.1, "RPBE": 12.2}, "spread_in_decades": 0.2}]}]}, "notes": ["A separate search over sites and conformers found no product of this equation alone that lies more than 0.05 eV below this path's."], "states": {"about": "All of these are r²SCAN+rVV10's, unless a key names another method. An atom's number is its place in the cell, and a bonded neighbour is any atom within about 1.3 times the sum of the covalent radii, which at a saddle can be a mere contact. Energies count from the surface before the step, with any arriving gas far away. An imaginary wavenumber is from DFT's curvature along a direction that the optimiser's model gave, so its size is a lower limit. Stiff vibrations are the harmonic ones above 1300 cm⁻¹, of the atoms around the reacting bonds alone. Atoms' moments are Hirshfeld's. The dipole is the whole cell's, and is positive where its positive end is on top.", "in_order": [{"state": "the surface before the step", "is": "a minimum", "energy_eV": 0.0, "lengths_Å": {"Si65–H66": 1.71}, "stiff_vibrations_per_cm": [1578, 2197], "bonded_neighbours_Å": {"Si65": "H69 1.49, H66 1.71, Co64 2.20, Co52 2.24, Co63 2.25", "H66": "Co64 1.61, Si65 1.71"}, "bader_charges_e": {"Si65": 1.33, "H66": -0.51}, "moments_muB": {"cell": 114.11, "Si65": -0.1, "H66": -0.01}, "work_function_eV": 4.67, "cell's_moment_by_method_muB": {"r²SCAN+rVV10": 114.1, "rev-vdW-DF2": 104.5, "RPBE": 105.8}, "dipole_e_Å": 0.22}, {"state": "the path's start", "is": "a minimum", "energy_eV": 0.0, "lengths_Å": {"Si65–H66": 1.72}}, {"state": "the saddle", "is": "a saddle", "energy_eV": 0.03, "lengths_Å": {"Si65–H66": 2.0}, "imaginary_wavenumber_per_cm": 515, "stiff_vibrations_per_cm": [1706, 2191], "bonded_neighbours_Å": {"Si65": "H69 1.49, Co64 2.16, Co63 2.25, Co52 2.25", "H66": "Co64 1.55"}, "bader_charges_e": {"Si65": 1.17, "H66": -0.27}, "moments_muB": {"cell": 114.09, "Si65": -0.12, "H66": -0.01}, "work_function_eV": 4.65, "dipole_e_Å": 0.23}, {"state": "the path's end", "is": "a minimum", "energy_eV": -0.2, "lengths_Å": {"Si65–H66": 2.92}, "stiff_vibrations_per_cm": [2169], "bonded_neighbours_Å": {"Si65": "H69 1.49, Co64 2.21, Co63 2.21, Co52 2.21", "H66": "Co64 1.67, Co61 1.78, Co60 1.78"}, "bader_charges_e": {"Si65": 1.04, "H66": -0.34}, "moments_muB": {"cell": 114.14, "Si65": -0.17, "H66": -0.01}, "work_function_eV": 4.67, "dipole_e_Å": 0.22, "other_bonds_since_the_reactants": "Co60–H66 and Co61–H66 formed"}]}, "structures": {"about": "Positions in Å of the reacting groups and the atoms that hold them, with the vacuum along +z. The slab is periodic in its plane, so two bonded atoms may be printed a cell apart. The minima and saddles are r²SCAN+rVV10's.", "the path's start": "Co52 -2.43 7.12 12.10; Co60 -7.42 7.11 11.97; Co61 -6.17 9.27 11.97; Co63 -3.69 4.95 12.10; Co64 -5.00 7.15 12.07; Si65 -3.79 6.45 13.77; H66 -5.27 7.31 13.65; H69 -3.73 6.42 15.25", "the saddle": "Co52 -2.44 7.12 12.11; Co60 -7.40 7.11 11.99; Co61 -6.16 9.26 11.98; Co63 -3.69 4.95 12.11; Co64 -4.99 7.15 12.03; Si65 -3.86 6.49 13.74; H66 -5.57 7.46 13.44; H69 -3.95 6.53 15.23", "the path's end": "Co52 -2.43 7.13 12.10; Co60 -7.40 7.11 12.00; Co61 -6.16 9.26 12.00; Co63 -3.69 4.94 12.10; Co64 -4.96 7.13 12.10; Si65 -3.70 6.40 13.77; H66 -6.15 7.82 13.05; H69 -3.70 6.40 15.26"}, "run_times": ["search for the lowest product with the learned potential PET-OMat and D3(BJ), 3 runs (69 atoms): 91 to 192 s each on 16 vCPUs (AMD EPYC, Intel Xeon).", "first guesses at the step's saddles with the learned potential PET-OMat and D3(BJ), 3 runs (69 atoms): 94 to 196 s each on 16 vCPUs (AMD EPYC, Intel Xeon).", "relaxations with a learned potential, and not DFT, 3 runs (69 atoms): 10 to 29 s each on one shared H100.", "checks of the proposed structures with the learned potential PET-OMat and D3(BJ), 4 runs (69 atoms): 12 to 28 s each on 8 vCPUs (AMD EPYC, Intel Xeon).", "r²SCAN+rVV10 relaxation in our DFT code, with the learned potential PET-OMat choosing the steps, 14 runs (64 to 69 atoms): 338 to 1,142 s each on 16 vCPUs (AMD EPYC, Intel Xeon).", "r²SCAN+rVV10 single point in our DFT code, with a search for lower electronic states, 17 runs (64 to 69 atoms): 248 to 630 s each on 16 vCPUs (AMD EPYC, Intel Xeon).", "r²SCAN+rVV10 relaxation of a molecule in our DFT code, with the learned potential PET-MAD choosing the steps (5 atoms): 16 s on 8 vCPUs (AMD EPYC).", "r²SCAN+rVV10 single point of a molecule in our DFT code, with a search for lower electronic states (5 atoms): 19 s on 8 vCPUs (AMD EPYC).", "search for the step's paths with the learned potential PET-OMat and D3(BJ) (69 atoms): 739 s on 16 vCPUs (AMD EPYC).", "searches for saddles and their ends with a learned potential, and not DFT, 3 runs (69 atoms): 10 to 100 s each on one shared H100.", "turning groups about their bonds, with no energies: 3 s on 4 vCPUs (AMD EPYC).", "r²SCAN+rVV10 search for saddles and their ends in our DFT code, with the learned potential PET-OMat choosing the steps (69 atoms): 3,136 s on 16 vCPUs (AMD EPYC).", "rev-vdW-DF2 single point in our DFT code, with a search for lower electronic states (69 atoms): 391 s on 16 vCPUs (Intel Xeon).", "RPBE single point in our DFT code, with a search for lower electronic states (69 atoms): 176 s on 16 vCPUs (AMD EPYC).", "rev-vdW-DF2 single points on 2 structures in our DFT code, with a search for lower electronic states (69 atoms): 293 s on 16 vCPUs (AMD EPYC).", "RPBE single points on 2 structures in our DFT code, with a search for lower electronic states (69 atoms): 279 s on 16 vCPUs (Intel Xeon).", "r²SCAN+rVV10 force constants by finite differences in our DFT code, 3 runs (69 atoms): 1,744 to 2,345 s each on 16 vCPUs (AMD EPYC, Intel Xeon)."]}